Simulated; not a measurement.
{"formula": "LiYSc4S8", "space_group": "R3m", "property": "relaxed structure and formation energy", "method": {"name": "r²SCAN", "program": "dft", "known_error": "On compounds other than oxides and halides in our tests, it missed measured formation enthalpies by 0.06 eV per atom and volumes by 1.6% on average. Its competing phases and elements may have used any of our builds. Put on one zero, their energies agreed within 0.13 meV per atom in nine of ten, but about one magnetic run in fifty ended in another state."}, "notes": ["A learned potential took the relaxation's first steps, and DFT finished it. No distortion of lower symmetry was looked for, except any that an order of spins or orbitals brings, so the crystal may be unstable against one.", "The hull is built from a list of measured and predicted phases of these elements, in the same method. Most of those were relaxed by a learned potential and then loosely by DFT, which in a few left the potential's cell as it was.", "In our tests the cohesive energies of 22 transition metals missed by 0.4 eV per atom on average, and a compound carries its elements' errors in proportion.", "A label such as Sc1 counts that element's sites, in the structure's order.", "Our list of phases has no other structure of this formula, so none was compared.", "The gap in r²SCAN is typically 20 to 30% too narrow, by our tests."], "values": {"formation_energy_eV_per_atom": -2.127, "energy_above_hull_meV_per_atom": 65, "cohesive_energy_eV_per_atom": 5.37, "band_gap_eV": 2.14, "gap_is_direct": true, "least_direct_gap_eV": 2.14, "density_g_per_cm3": 2.81, "volume_Å3_per_atom": 22.5, "magnetic_order": "none", "dimensions_of_bonding": 3, "is_polar": true, "nearest_neighbours_Å": {"Li–S": 2.46, "Sc–S": 2.46, "Y–S": 2.68}, "neighbours": {"Li": "4 S (3 at 2.46 and 1 at 2.53 Å) [LiS₄ tetrahedron]", "Y": "6 S (3 at 2.68 and 3 at 2.75 Å) [YS₆ octahedron, angles 83 to 95°]", "Sc1": "4 S (3 at 2.46 and 1 at 2.50 Å) [ScS₄ tetrahedron, angles 106 to 113°]", "Sc2": "6 S (2 at 2.53, 1 at 2.55 and 3 at 2.67 Å) [ScS₆ octahedron, angles 84 to 93°]", "S1": "1 Li at 2.53 Å and 3 Sc at 2.55 Å", "S2": "4 Sc (1 at 2.50 and 3 at 2.67 Å)", "S3": "3 Sc (1 at 2.46 and 2 at 2.67 Å) and 1 Y at 2.75 Å", "S4": "1 Li at 2.46 Å, 2 Sc at 2.53 Å and 1 Y at 2.68 Å"}, "shortest_distances_of_other_pairs_Å": {"Sc–Sc": 3.62, "Y–Sc": 3.71}, "lowest_mixture_of_other_formulas": [{"formula": "YSc3S6", "space_group": "C2/m", "share_of_atoms": 0.714, "formation_energy_eV_per_atom": -2.26, "structure_is_from": "our own calculations"}, {"formula": "LiScS2", "space_group": "R-3m", "share_of_atoms": 0.286, "formation_energy_eV_per_atom": -2.023, "structure_is_from": "the Materials Project"}], "energy_above_that_mixture_meV_per_atom": 65}, "structure": {"cell": {"a": 7.579, "c": 18.996}, "sites": [["Li", "3a", 0, 0, 0], ["Y", "3a", 0, 0, 0.3713], ["Sc", "3a", 0, 0, 0.7476], ["Sc", "9b", 0.1591, 0.8409, 0.2099], ["S", "3a", 0, 0, 0.1332], ["S", "3a", 0, 0, 0.6162], ["S", "9b", 0.1607, 0.8393, 0.4641], ["S", "9b", 0.173, 0.827, 0.951]], "relaxed_in": "r²SCAN", "before_relaxation": {"source": "a calculated one from the Alexandria database", "space_group": "R3m", "cell": {"a": 7.597, "c": 19.07}, "sites": [["Li", "3a", 0, 0, 0], ["Y", "3a", 0, 0, 0.3706], ["Sc", "3a", 0, 0, 0.7468], ["Sc", "9b", 0.1591, 0.8409, 0.2093], ["S", "3a", 0, 0, 0.1326], ["S", "3a", 0, 0, 0.6154], ["S", "9b", 0.1608, 0.8392, 0.4635], ["S", "9b", 0.1729, 0.8271, 0.9502]]}}, "notes_on_the_results": {"notes": ["Through its 4 S, Li shares corners with 3 Y and 9 Sc. Through its 6 S, Y shares edges with 6 Sc, and corners with 3 Li and 3 Sc. Through its 4 S, Sc1 shares corners with 3 Y and 9 Sc (Sc–S–Sc 121 to 123°). Through its 6 S, Sc2 shares edges with 2 Y and 4 Sc, and corners with 3 Li and 3 Sc (Sc–S–Sc 121 to 123°).", "The formation energy is relative to bcc Li, hcp Y (ferromagnetic in r²SCAN, unlike the real metal; the moments lower that metal by about 40 meV per Y atom), hcp Sc (ferromagnetic in r²SCAN, unlike the real metal; the moments lower that metal by about 40 meV per Sc atom) and orthorhombic S₈.", "No moments survive from a start with parallel spins.", "The band gap is direct, at Γ."]}, "run_times": {"relaxation_and_ground_state": ["The learned potential PET-MAD, first guess at the structure, which DFT may not use (14 atoms): 13 s on 4 vCPUs (AMD EPYC).", "r²SCAN single point, 2 runs (14 atoms): 21 s (5×5×5 k-mesh) and 22 s (3×3×3 k-mesh, spin-polarised) on 4 vCPUs (Intel Xeon).", "r²SCAN relaxation (14 atoms, 3×3×3 k-mesh, 6 steps): 29 s on 4 vCPUs (Intel Xeon).", "r²SCAN single point with band energies, 2 runs (14 atoms, 3×3×3 k-mesh): 13 s (bands at 3 k-points) and 42 s (bands at 32 k-points) on 4 vCPUs (Intel Xeon).", "Together these used 9.3 vCPU-minutes."]}}